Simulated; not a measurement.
{"formula": "MgTi2O5", "space_group": "Cmcm", "property": "core-level shift in X-ray photoemission", "of": {"line": "Ti 2p", "reference": "titanium, in space group 194"}, "method": {"name": "r²SCAN without spin–orbit coupling, with a core electron taken out of one atom in a supercell of 80 atoms, and the valence electrons relaxed (ΔSCF). Our own script subtracts the reference crystal's result", "program": "VASP 6.6.1, with our DFT code and pydefect 0.10.1 for a charged supercell's images", "known_error": "In our tests on 16 lines of oxides with a gap, 11 shifts were 0.4 to 1.5 eV above the measured ones, by 1.1 on average, and the others, which were Ti's and those of the narrow-gap Bi₂O₂Se, were up to 0.8 below them."}, "notes": ["The hole leaves the supercell charged. The screening part includes a correction of +0.45 eV for its periodic images, with the electrons' permittivity of 4.4 to 5.0 that our DFT code gives in r²SCAN.", "Counted from the valence band's top, as the known error's measurements of such crystals are too, a shift tells as much of that top as of the atom's charge. Counted from the Fermi level, as most spectra are, the line would lie higher by up to that top's real distance from the conduction band. The top is r²SCAN's, whose error differs between kinds of state, so a small shift between two crystals with unlike tops may be the functional's.", "A positive shift is a higher binding energy than the reference's. The initial-state part is from the level's depth in the ground state, and the screening part is positive where the hole is screened less well than in the reference. Satellites, vibrations and surfaces are left out.", "The level's depth is from the crystal's own cell, and the screening part from two runs of the supercell with the same settings, with the hole and without. There the hole's atom is a species of its own, and the others may have softer PAW files.", "The reference was calculated at its measured structure.", "The remaining notes are on the crystal's structure and ground state.", "In a wide-gap oxide of Ti, V, Nb, Ta, Mo or W, the gap in r²SCAN is typically 0 to 15% below the measured edge of absorption, by our tests."], "values": {"binding_energy_from_the_valence_band_top_eV": 455.15, "binding_energy_shift_eV": 1.35, "initial_state_part_eV": -0.61, "screening_part_eV": 1.97, "counted_from": "the valence band's top", "reference_counted_from": "the Fermi level"}, "structure": {"cell": {"a": 3.728, "b": 9.724, "c": 10.015}, "sites": [["Mg", "4c", 0, 0.196, 0.25], ["Ti", "8f", 0, 0.1328, 0.5672], ["O", "4c", 0, 0.7833, 0.25], ["O", "8f", 0, 0.0465, 0.113], ["O", "8f", 0, 0.3137, 0.0623]], "relaxed_in": "r²SCAN", "starting_structure": "a calculated one from the Materials Project"}, "ground_state": {"method": "r²SCAN", "program": "our DFT code", "energy_above_hull_meV_per_atom": 0, "magnetic_order": "none"}, "run_times": {"this_property": ["Our DFT code, r²SCAN DFPT permittivity and Born charges with their ground state (16 atoms, 48 k-points, 256-point k-mesh for the field's response in a reduced basis): 2.3 min on 16 vCPUs (AMD EPYC).", "pydefect, image-charge correction: 2 s on 4 vCPUs (AMD EPYC).", "Its runs, timed or not, include those on its reference."]}}